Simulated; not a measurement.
{"formula": "CsNiRuCl6", "space_group": "P312", "property": "refractive index and optical absorption", "method": {"name": "r²SCAN+U+rVV10 by independent particles, moved to HSE06's gap, without excitons, local fields, phonons or spin–orbit coupling", "program": "dft", "known_error": "We have no test on magnets, and in our tests on 54 other crystals with direct gaps over 1.2 eV, it missed the refractive index measured below the gap by 3% on average."}, "notes": ["The onsets share the error of HSE06's gap. In our tests on 44 magnetic insulators of 3d metals, HSE06 missed the measured gap, mostly an edge of absorption, by 0.7 eV on average, and was usually too wide.", "The remaining notes are on the crystal's structure and ground state.", "r²SCAN+U+rVV10 can choose the wrong magnetic order, or give one to a crystal that really has none."], "caution": "Some of these results are doubtful; see the notes after them.", "structure": {"cell": {"a": 6.153, "c": 7.85}, "sites": [["Cs", "1a", 0, 0, 0], ["Ni", "1d", "1/3", "2/3", 0.5], ["Ru", "1f", "2/3", "1/3", 0.5], ["Cl", "6l", 0.3657, 0.005, 0.3279]], "relaxed_in": "r²SCAN+U+rVV10 (U = 2.4 eV on Ni)", "starting_structure": "a calculated one from the Alexandria database"}, "values": {"refractive_index_at_long_wavelengths": 1.83, "electronic_permittivity": 3.34, "refractive_index_at_589_nm": 1.91, "refractive_index_at_589_nm_by_polarisation": {"across c": 1.95, "along c": 1.84}, "birefringence_at_long_wavelengths": 0.075, "birefringence_at_589_nm": 0.143, "abbe_number": null, "onset_of_direct_absorption_at_1_per_μm_eV": 2.23, "onset_above_band_gap_eV": 0.12, "onset_of_direct_absorption_at_10_per_μm_eV": 3.78, "direct_absorption_at_589_nm_per_μm": 0, "efficiency_of_an_ideal_solar_cell_0.5_μm_thick_by_direct_absorption_percent": 9.6}, "ground_state": {"method": "r²SCAN+U+rVV10", "program": "dft", "energy_above_hull_meV_per_atom": 58, "magnetic_order": "antiferromagnetic"}, "notes_on_the_results": {"notes": ["Every transition is moved up by 1.47 eV, which makes the least direct gap 2.12 eV, as in HSE06. That is also its band gap.", "The transition across r²SCAN+U+rVV10's least direct gap is forbidden or nearly so: its Kane energy 2|p|²/m is under 0.01 eV. No transition at that point up to 3.0 eV higher has a mean Kane energy of 1 eV.", "Some polarisation reaches 1 per μm at 2.21 eV, but from 2.76 to 3.27 eV none does, and only at 3.64 eV do they all. By axis, it is first reached at 2.22 eV across c and 3.61 eV along c. In between, the strongest absorption falls back to 0.00 per μm, at 2.89 eV.", "Up to 9 eV, the mean ε₂, smoothed by 0.1 eV, has 6 peaks, of which the lowest in energy and the most prominent are 0.51 at 2.6 eV, 0.98 at 4.2 eV, 4.1 at 6.7 eV and 2.2 at 8.4 eV.", "The mean index rises by 0.0824 from 656 to 486 nm, for an Abbe number of 11.1, which doesn't count, since the crystal absorbs at or near those wavelengths.", "Sunlight (AM1.5G) offers 12.2 mA/cm² above the band gap of 2.12 eV, of which a film 500 nm thick on a mirror, with no reflection at its front, absorbs 5.8. With only the radiative loss of a perfect absorber with that gap, a film's efficiency would be 9.6%. That is as uncertain as the absorption near the edge.", "The shift exceeds the gap that it corrects, so the strength of the absorption near the edge is uncertain. Where that absorption is strong, the index is uncertain too, even at long wavelengths. In a magnet one shift for all transitions is crude, and those within an ion's own shell, which colour many such crystals, are missing. Its magnetic order, with its orbitals, has less symmetry than the given structure, and so adds to any difference between polarisations. Domains, or warmth, would average that part out.", "The order of its spins splits polarisations that the given structure makes alike, so the spread of the onsets is unsure, and the birefringence may owe something to that order.", "A weaker band lies below the main absorption, and the onset at 1 per μm may be either's.", "The remaining notes are on the crystal's structure and ground state.", "In its magnetic order, a distortion strains the crystal by up to 0.6% and shifts atoms by up to 0.02 Å, which is averaged out in the structure that is given.", "The crystal has moments on Ru, which has no U, and in our tests on such compounds the gap in r²SCAN+U+rVV10 was typically a third of HSE06's.", "The ground state leaves out spin–orbit coupling, which is strong on Ru, and can change or remove the moments, and with them the order and any gap."]}, "run_times": {"this_property": ["HSE06 single point with band energies (18 atoms, 20 k-points, bands at 7 k-points, spin-polarised): 78 s on 16 vCPUs (AMD EPYC).", "r²SCAN+U+rVV10 single point with independent-particle optics (18 atoms, 96 k-points, 196 bands, k·p interpolation between the k-points, spin-polarised): 1.9 min on 16 vCPUs (AMD EPYC).", "r²SCAN+U+rVV10 single point with independent-particle optics (18 atoms, 96 k-points, 1 k-point for the optics, 49 empty bands, spin-polarised): 75 s on 16 vCPUs (AMD EPYC).", "Together these used 72 vCPU-minutes."]}}